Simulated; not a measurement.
{"formula": "La3Ti2O7", "space_group": "I4/mmm", "property": "phonon-limited electrical resistivity", "method": {"name": "An attempt at harmonic phonons and their coupling to each spin's electrons by linear response in PBEsol, without spin–orbit coupling", "program": "dft", "known_error": "It leaves out magnons and disorder of the spins, and in our tests it gave 0.24 to 0.79 times the measured resistivities of seven magnets that are ordered at 300 K, and Fe's current a polarisation of 21%, against 77% measured in a film (arXiv:2412.20531)."}, "notes": ["It's in PBEsol since we don't run r²SCAN's linear response on magnets.", "The remaining notes are on the crystal's structure and ground state.", "Without a U, r²SCAN can turn an insulating oxide or halide with moments into a metal.", "r²SCAN can give a metal moments that are too large, or that the real one lacks, and can choose the wrong order."], "structure": {"cell": {"a": 3.924, "c": 20.527}, "sites": [["La", "2a", 0, 0, 0], ["La", "4e", 0, 0, 0.1846], ["Ti", "4e", 0, 0, 0.4032], ["O", "2b", 0, 0, 0.5], ["O", "4e", 0, 0, 0.2984], ["O", "8g", 0, 0.5, 0.0973]], "relaxed_in": "r²SCAN", "starting_structure": "a calculated one from the Alexandria database"}, "values": {"resistivity_300K_microohm_cm": null}, "ground_state": {"method": "r²SCAN", "program": "dft", "energy_above_hull_meV_per_atom": 73, "magnetic_order": "antiferromagnetic"}, "notes_on_the_results": {"notes": ["No value is given. PBEsol loses its moments, so the response would be of another state than the ground state's. Either state may be the real one."]}, "run_times": {"this_property": ["PBEsol single point, 3 runs (12 atoms): from 17 s (64 k-points, spin-polarised) to 1.7 min (675 k-points, spin-polarised) on 4 vCPUs (Intel Xeon), summing to 2.3 min.", "PBEsol relaxation (12 atoms, 256 k-points, 6 steps): 23 s on 4 vCPUs (Intel Xeon).", "Together these used 11 vCPU-minutes."]}}